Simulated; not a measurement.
{"material": "amorphous B₅₇H₂₂Si₂₁ at 2.141 g/cm³", "family": "covalent amorphous films", "design": {"base": "B", "second": "Si", "second_percent": 21, "third": "H", "third_percent": 22, "fourth": null, "fourth_percent": 0, "packing": 97}, "nominal_atomic_percent": {"B": 57.0, "H": 22.0, "Si": 21.0}, "method": "One cell of this glass, which learned potentials quenched from the melt and DFT then relaxed. One cell's values scatter about the glass's. Springs hindered gas molecules from forming while it was hot, and where there is Si they also hinder any O from bonding to C or H. The density is an input. So fast a quench leaves far more dangling bonds than a real film has, and the composition may really crystallise or unmix. VASP then calculated the cells in r²SCAN+rVV10 at one k-point, without spin. A cell counts as relaxed if no force is over 0.15 eV/Å. A learned potential proposes how the ions follow a strain or a field, and directions in which it slides are pinned. That can leave one cell's modulus a fifth too high. The moduli are Voigt's averages, an upper bound. Neighbours are counted within 0.4 Å of the sum of their covalent radii but not across four-membered rings, and their means are over the atoms other than hydrogen. The mean bond length averages each kind of bond's median, and leaves out bonds to hydrogen. The formation energy is from the elements' crystals and molecules, whose runs had their own cutoff and k-meshes, with no correction. The electrons' responses are plain r²SCAN's. The spectrum is of independent electrons on a finer mesh, with the empty bands raised by HSE06's shift. The index is at 633 nm, from ε∞ in a finite field, with that spectrum's dispersion. A defect's absorption can pull a cell's index below √ε∞.", "check_against_measurements": {"summary": "Against measurements on deposited films, at their measured densities, this method's mean error, and its root-mean-square error in a change, were: Young's modulus 15% high and 31% (9 cases, and 4 with no value); index 31% high and 76% (10 cases, and 7 with no value); dielectric constant κ 4% low and 23% (13 cases, and 1 with no value). Over amorphous materials of all sorts, they were 1% high and 2% for 50 bond lengths, and 1% high and 13% for 53 coordination numbers. The index did no better than predicting no change. No formation energy or thermal conductivity was compared.", "properties": {"Young's modulus": {"bar": "missed, with an error in a change of 31%, against a bar of 22% and 143% for predicting no change", "least_change_taken_as_resolved": "37%"}, "dielectric constant κ": {"bar": "missed, with an error in a change of 23%, against a bar of 15% and 40% for predicting no change", "least_change_taken_as_resolved": "27%"}, "mean bond length": {"bar": "missed, with an error in a change of 2.7% among films, against a bar of 2% and 22% for predicting no change", "least_change_taken_as_resolved": "4%"}, "mean coordination number": {"bar": "missed, with an error in a change of 13% (15% among films), against a bar of 10% and 69% for predicting no change", "least_change_taken_as_resolved": "17%"}}, "failed": {"refractive index": "an error in a change of 76%, against a bar of 3.5% and 18% for predicting no change"}}, "atoms_in_the_cell": {"B": 68, "H": 26, "Si": 25}, "density_g_per_cm3": 2.141, "youngs_modulus_gpa": 160.795, "mean_coordination": 5.473, "mean_bond_length_angstrom": 1.893, "formation_energy_ev_per_atom": 0.139, "pressure_gpa": 1.602, "refractive_index": 3.434, "bulk_modulus_gpa": 98.647, "shear_modulus_gpa": 65.452, "electronic_dielectric_constant": 11.008, "hse06_gap_between_levels_at_gamma_ev": 1.08, "failures": ["It gave no ions' response. The learned potential, which proposes the ions' moves, kept sliding into other minima."], "structure_from_the_learned_potential": {"cubic_cell_side_angstrom": 10.431, "positions_angstrom": {"B": [[9.958, 0.557, 10.13], [6.544, 2.98, 2.656], [2.155, 4.925, 5.328], [7.177, 4.682, 3.259], [10.02, 1.192, 2.716], [9.203, 4.975, 5.432], [10.342, 5.944, 8.096], [6.195, 4.792, 5.996], [3.818, 8.968, 8.926], [9.965, 6.434, 4.834], [3.765, 3.925, 3.016], [4.884, 3.638, 5.668], [1.293, 6.444, 4.744], [0.43, 7.464, 5.888], [5.588, 6.986, 10.318], [5.717, 0.83, 8.297], [7.454, 3.043, 4.098], [5.903, 5.997, 3.374], [6.584, 10.019, 7.402], [9.528, 6.334, 6.539], [5.817, 6.897, 8.595], [2.119, 6.537, 6.358], [4.709, 7.97, 7.727], [4.221, 7.29, 9.275], [4.966, 5.757, 5.016], [1.183, 3.531, 4.774], [0.895, 8.69, 0.861], [1.036, 9.87, 10.007], [6.102, 0.739, 10.043], [7.253, 9.612, 10.195], [9.962, 9.117, 10.376], [1.911, 10.182, 1.401], [10.173, 3.617, 5.508], [4.823, 9.826, 7.724], [7.642, 9.129, 8.452], [1.127, 0.287, 2.995], [5.216, 9.923, 0.397], [0.849, 4.432, 7.968], [4.439, 0.287, 9.324], [7.647, 4.512, 5.012], [9.692, 8.816, 1.784], [0.38, 4.989, 4.297], [5.859, 2.214, 4.222], [9.712, 4.587, 7.055], [0.947, 7.391, 7.517], [7.276, 0.324, 8.807], [1.323, 1.024, 0.108], [1.266, 1.436, 1.771], [6.206, 8.431, 0.607], [2.352, 4.827, 7.092], [4.103, 2.811, 4.333], [8.665, 9.931, 0.682], [6.625, 3.164, 5.603], [4.29, 5.486, 3.373], [6.445, 8.215, 7.589], [8.922, 1.136, 1.175], [1.627, 5.986, 8.093], [10.116, 9.831, 3.324], [0.958, 9.069, 2.503], [5.456, 4.47, 2.415], [4.5, 8.333, 0.209], [8.744, 10.312, 2.389], [7.073, 7.791, 9.578], [10.402, 1.931, 0.772], [4.884, 2.65, 2.799], [3.652, 4.507, 4.643], [1.324, 3.572, 6.463], [6.711, 5.958, 4.865]], "H": [[6.92, 10.318, 6.299], [10.303, 3.045, 0.381], [9.716, 6.083, 9.096], [7.697, 10.279, 2.973], [0.865, 3.748, 8.942], [1.841, 0.581, 3.893], [4.193, 10.186, 6.766], [8.499, 6.933, 6.952], [8.75, 8.923, 8.084], [9.313, 7.003, 4.019], [9.191, 7.758, 2.021], [3.616, 6.359, 2.886], [6.067, 6.985, 2.749], [1.598, 2.674, 4.105], [3.373, 1.938, 4.65], [5.548, 1.831, 7.692], [9.672, 8.278, 9.611], [9.187, 3.41, 2.219], [2.145, 2.211, 2.19], [8.045, 7.136, 9.775], [5.925, 1.04, 4.433], [3.74, 8.131, 1.19], [8.136, 8.62, 5.252], [6.577, 8.335, 1.727], [4.493, 1.785, 2.052], [6.985, 2.466, 6.497]], "Si": [[1.598, 6.857, 1.101], [9.95, 0.883, 6.448], [2.304, 3.802, 1.675], [0.455, 5.172, 2.236], [8.636, 4.759, 1.857], [8.392, 3.601, 8.216], [6.198, 4.996, 8.008], [5.512, 5.021, 0.496], [3.888, 9.844, 1.91], [2.173, 10.108, 6.016], [3.651, 9.012, 4.302], [2.837, 1.623, 9.263], [3.989, 7.294, 5.982], [2.078, 7.597, 3.328], [1.795, 1.689, 7.069], [1.827, 9.088, 8.297], [8.951, 1.313, 8.516], [9.281, 2.148, 4.397], [4.116, 3.931, 7.531], [7.142, 2.103, 0.877], [7.341, 7.543, 5.908], [7.59, 4.171, 10.271], [3.565, 3.85, 10.101], [10.419, 9.364, 5.278], [2.76, 6.02, 9.689]]}}, "structure_relaxed_by_dft": {"cubic_cell_side_angstrom": 10.431, "positions_angstrom": {"B": [[9.809, 0.546, 10.121], [6.532, 2.948, 2.649], [2.081, 4.935, 5.196], [7.224, 4.714, 3.317], [9.966, 1.148, 2.669], [9.351, 4.809, 5.444], [10.382, 5.833, 8.151], [6.198, 4.772, 5.95], [3.73, 8.874, 8.893], [9.98, 6.397, 4.855], [3.754, 3.957, 2.927], [4.905, 3.53, 5.553], [1.335, 6.584, 4.698], [0.426, 7.549, 5.828], [5.601, 6.976, 10.293], [5.646, 0.753, 8.3], [7.433, 3.052, 4.068], [5.943, 5.988, 3.332], [6.467, 9.89, 7.403], [9.649, 6.357, 6.602], [5.8, 6.832, 8.577], [2.132, 6.53, 6.359], [4.782, 7.986, 7.681], [4.237, 7.281, 9.238], [5.004, 5.763, 4.945], [0.749, 3.628, 4.745], [0.97, 8.886, 0.823], [0.85, 9.995, 9.767], [6.105, 0.737, 10.04], [7.221, 9.602, 10.181], [9.964, 9.159, 10.312], [2.008, 10.302, 1.689], [10.128, 3.252, 6.016], [4.71, 9.805, 7.82], [7.644, 9.106, 8.43], [1.058, 0.328, 3.138], [5.301, 9.921, 0.487], [0.865, 4.336, 7.885], [4.416, 0.214, 9.422], [7.726, 4.455, 5.014], [9.675, 8.852, 1.741], [0.587, 5.204, 4.141], [5.774, 2.259, 4.264], [9.623, 4.548, 7.182], [0.88, 7.286, 7.477], [7.238, 0.283, 8.778], [1.435, 0.897, 0.204], [1.311, 1.46, 1.794], [6.186, 8.407, 0.588], [2.319, 4.769, 6.964], [3.994, 2.833, 4.234], [8.615, 9.897, 0.678], [6.649, 3.155, 5.604], [4.331, 5.497, 3.323], [6.578, 8.067, 7.642], [8.869, 1.121, 1.142], [1.683, 5.915, 8.041], [10.032, 9.88, 3.302], [0.959, 9.145, 2.505], [5.456, 4.485, 2.381], [4.483, 8.386, 0.147], [8.653, 10.226, 2.345], [7.071, 7.755, 9.536], [10.36, 1.855, 0.909], [4.889, 2.672, 2.749], [3.612, 4.5, 4.569], [1.436, 3.459, 6.362], [6.772, 5.905, 4.79]], "H": [[6.737, 10.177, 6.272], [10.283, 2.992, 0.549], [9.845, 6.01, 9.196], [7.603, 10.158, 2.92], [0.915, 3.606, 8.835], [1.632, 0.63, 4.141], [4.187, 10.326, 6.791], [8.602, 6.893, 7.045], [8.763, 8.977, 8.021], [9.227, 6.937, 4.096], [9.26, 7.746, 1.945], [3.708, 6.37, 2.807], [6.109, 6.994, 2.737], [1.166, 2.777, 4.018], [3.222, 1.961, 4.474], [5.47, 1.748, 7.674], [9.672, 8.248, 9.621], [9.46, 3.498, 2.688], [2.122, 2.31, 2.21], [8.046, 7.111, 9.777], [5.828, 1.082, 4.475], [3.679, 8.229, 1.066], [8.345, 8.666, 5.474], [6.524, 8.301, 1.72], [4.466, 1.756, 2.019], [7.02, 2.424, 6.473]], "Si": [[1.741, 7.03, 1.04], [10.031, 1.132, 6.601], [2.327, 3.879, 1.533], [0.555, 5.345, 2.102], [8.762, 4.784, 2.004], [8.202, 3.725, 8.355], [6.142, 4.931, 7.933], [5.619, 5.042, 0.49], [4.021, 10.085, 2.078], [2.646, 10.067, 6.202], [3.769, 9.013, 4.311], [2.849, 1.551, 9.354], [4.038, 7.271, 5.955], [2.117, 7.72, 3.274], [1.952, 1.646, 7.059], [1.746, 9.004, 8.249], [8.827, 1.415, 8.553], [9.328, 2.462, 4.014], [4.092, 3.899, 7.408], [7.132, 2.098, 0.883], [7.446, 7.398, 5.957], [7.721, 4.204, 0.072], [3.726, 3.859, 10.015], [9.983, 9.429, 5.273], [2.806, 5.991, 9.652]]}}, "run_times": ["melt and quenches on learned NEPs in LAMMPS, and an anneal on PET-MAD-S 1.6, 6 runs (116 to 119 atoms): 8,406 to 9,159 s each on 4 vCPUs (AMD EPYC).", "r²SCAN+rVV10 relaxation in VASP, 6 runs (116 to 119 atoms): 354 to 825 s each on 16 vCPUs (AMD EPYC, Intel Xeon).", "r²SCAN response to a field in VASP, 4 runs (116 to 119 atoms): 344 to 1,179 s each on 16 vCPUs (AMD EPYC, Intel Xeon).", "r²SCAN+rVV10 force constants in VASP, 3 runs (116 to 119 atoms): 550 to 844 s each on 16 vCPUs (AMD EPYC).", "r²SCAN+rVV10 elastic constants in VASP, 6 runs (116 to 119 atoms): 411 to 4,276 s each on 16 vCPUs (AMD EPYC, Intel Xeon).", "HSE06 levels in VASP, 4 runs (116 to 119 atoms): 54 to 63 s each on 16 vCPUs (AMD EPYC).", "r²SCAN optical spectrum in VASP, 4 runs (116 to 119 atoms): 170 to 304 s each on 16 vCPUs (AMD EPYC, Intel Xeon).", "r²SCAN+rVV10 force constants in VASP, with no result: 459 s on 16 vCPUs (AMD EPYC)."]}